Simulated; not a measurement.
{"formula": "ScRh4CuGa2", "space_group": "P4/mmm", "property": "Bader charges", "method": {"name": "r²SCAN, with Bader's analysis of the density", "program": "our DFT code", "known_error": "In our tests on over 100 crystals, our DFT code's and VASP's mean charges of an element differed by 0.01 e in the median, and by about 0.3 e at most, in perchlorates, where our DFT code's match a calculation with all the electrons."}, "notes": ["Sites are numbered by element in the order of the structure's list, and are given only where an element's atoms differ by 0.05 e or more.", "A Bader charge is not an oxidation state: in a salt it's usually smaller, and in an alloy it also counts how the atoms share the space.", "Our own script averages the atoms' charges, and gives any maximum of the density on a bond between two like atoms of a non-metal or metalloid to those atoms.", "Electrons between the atoms, as in an electride, count as an atom's unless the density has a maximum there."], "structure": {"cell": {"a": 4.279, "c": 6.064}, "sites": [["Sc", "1a", 0, 0, 0], ["Rh", "4i", 0, 0.5, 0.2611], ["Cu", "1d", 0.5, 0.5, 0.5], ["Ga", "1b", 0, 0, 0.5], ["Ga", "1c", 0.5, 0.5, 0]], "relaxed_in": "r²SCAN", "starting_structure": "a calculated one from the Open Quantum Materials Database"}, "values": {"mean_charges_e": {"Sc": 1.58, "Rh": -0.68, "Cu": 0.2, "Ga": 0.48}, "charges_of_unlike_sites_e": {"Ga1": 0.55, "Ga2": 0.4}, "mean_basin_volumes_Å3": {"Sc": 9.1, "Rh": 16.9, "Cu": 10.7, "Ga": 11.8}}, "ground_state": {"method": "r²SCAN", "program": "our DFT code", "energy_above_hull_meV_per_atom": 0, "magnetic_order": "none"}, "run_times": {"this_property": ["Our DFT code, r²SCAN single point with Bader charges (8 atoms, 768 k-points): 28 s on 4 vCPUs (AMD EPYC)."]}}